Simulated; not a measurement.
{"formula": "Y8PtSb3Te4", "space_group": "R-3m", "property": "plasma frequency and Fermi velocity", "method": {"name": "r²SCAN+rVV10", "program": "The DFT code and BoltzTraP2 26.3.1", "known_error": "In our tests on 28 metals, its plasma frequencies missed the measured ones by 13% in the median and were mostly too high, most of all in the magnets Fe and FeSn, at 1.7 and 2.6 times the measured."}, "notes": ["BoltzTraP2 interpolated the bands from 891 irreducible k-points. The sums over the Fermi surface are at 300 K, without spin–orbit coupling. The plasma frequency is Drude's, unscreened. All electrons are taken to have one mean free path λ, which isn't calculated. Correlations that make electrons heavier are left out.", "These are the figures of the magnetic order that is given, and can change much with that order."], "caution": "The crystal's structure or ground state is in some doubt; see the notes after the results.", "values": {"plasma_frequency_eV": 2.29, "rms_fermi_velocity_1e5_m_per_s": 3.96, "resistivity_times_mean_free_path_1e-16_ohm_m2": 41.4, "lowest_plasma_frequency_eV": 2.26, "highest_plasma_frequency_eV": 2.35, "resistivity_times_mean_free_path_along_best_axis_1e-16_ohm_m2": 38.8, "resistivity_times_mean_free_path_along_worst_axis_1e-16_ohm_m2": 42.8, "spin_polarisation_of_current_percent": -7}, "structure": {"cell": {"a": 8.663, "c": 21.413}, "sites": [["Y", "6c", 0, 0, 0.254], ["Y", "18h", 0.1562, 0.8438, 0.0753], ["Pt", "3a", 0, 0, 0], ["Sb", "9e", 0.5, 0, 0], ["Te", "3b", 0, 0, 0.5], ["Te", "9d", 0.5, 0, 0.5]], "relaxed_in": "r²SCAN+rVV10", "starting_structure": "a calculated one from the Alexandria database"}, "ground_state": {"method": "r²SCAN+rVV10", "program": "dft", "energy_above_hull_meV_per_atom": 37, "magnetic_order": "ferromagnetic", "kind_of_order_is_decided_in_this_method": false}, "notes_on_the_results": {"notes": ["The plasma frequency is 2.26 eV in the ab plane and 2.35 along c, with a root mean square of 2.29.", "The resistivity times λ is 42.8 × 10⁻¹⁶ Ω m² in the ab plane and 38.8 along c, with a harmonic mean of 41.4.", "The mean plasma frequency is 1.56 eV for the majority spin and 1.68 eV for the minority spin, which add in squares. In these sums the two spins have 0.12 and 0.25 states per eV and atom, with root-mean-square velocities of 4.71 and 3.53 × 10⁵ m/s. With one relaxation time, the current's spin polarisation is 7%, in favour of the minority spin.", "The remaining notes are on the crystal's structure and ground state.", "The magnetic order is undecided, since a rougher run with opposed spins, which are slight within the atomic spheres, ended near or below parallel spins and wasn't followed up. DFT often gives a metal weak moments that the real one lacks, so this one's may not be real.", "Spin–orbit coupling takes the ground state's density of states at the Fermi level from 0.36 to 0.48 per eV per atom."]}, "run_times": {"this_property": ["r²SCAN+rVV10 single point with band energies, 10 runs (16 atoms, 8×8×8 k-mesh, spin-polarised): from 69 s (bands at 146 k-points) to 4.1 min (bands at 320 k-points) on 16 vCPUs, summing to 25 min.", "BoltzTraP2, band interpolation and Boltzmann transport, 5 runs (16 atoms): from 3 s (10 bands, 28 irreducible k-points) to 12 s (11 bands, 891 irreducible k-points) on 4 vCPUs (AMD EPYC), summing to 27 s.", "Together these used 6.7 vCPU-hours."]}}